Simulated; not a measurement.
{"formula": "V2O2(CN2)", "space_group": "P-3m1", "property": "magnetic ordering temperature, exchange couplings and magnons", "method": {"name": "r²SCAN fit to collinear orders' energies, with a classical Monte Carlo", "program": "The DFT code and UppASD 6.0.2", "known_error": "On insulators in our tests, it came within a quarter of the measured ordering temperature for 8 of 17, and was mostly too high."}, "notes": ["The couplings are from the energies of collinear orders, with the relaxed crystal held. 23 runs were made, in cells of up to 28 atoms. The k-meshes have 60 to 243 points.", "The Curie–Weiss temperature is much rougher than an ordering temperature, and can have the wrong sign where couplings compete.", "A coupling's neighbours are the number of such pairs that an atom of its first site has, on average.", "With the same couplings, quantum spins S would have mean-field and Curie–Weiss temperatures (S + 1)/S times as large as these classical ones.", "The remaining notes are on the crystal's structure and ground state.", "r²SCAN can choose the wrong magnetic order, or give one to a crystal that really has none."], "caution": "The crystal's structure or ground state is in some doubt; see the notes after the results.", "structure": {"cell": {"a": 3.264, "c": 7.698}, "sites": [["V", "2d", "1/3", "2/3", 0.3273], ["C", "1a", 0, 0, 0], ["O", "2d", "1/3", "2/3", 0.597], ["N", "2c", 0, 0, 0.159]], "relaxed_in": "r²SCAN", "starting_structure": "a calculated one from the Alexandria database"}, "values": {"curie_temperature_K": 161, "mean_field_temperature_K": 219, "curie_weiss_temperature_K": 219, "model_keeps_the_order": true, "magnon_bandwidth_meV": 77, "spin_wave_stiffness_meV_Å2": 102, "exchange_stiffness_pJ_per_m": 2.3, "mean_spins_with_what_they_induce_μB": {"V": 2.0}, "chief_couplings": [{"pair": "V–V", "distance_Å": 3.26, "neighbours": 3, "J_meV": 7.62}, {"pair": "V–V", "distance_Å": 3.26, "neighbours": 6, "J_meV": 4.89}, {"pair": "V–V", "distance_Å": 4.61, "neighbours": 3, "J_meV": -0.09}, {"pair": "V–V", "distance_Å": 5.38, "neighbours": 3, "J_meV": -0.13}, {"pair": "V–V", "distance_Å": 5.65, "neighbours": 6, "J_meV": 0.15}, {"pair": "V–V", "distance_Å": 5.65, "neighbours": 6, "J_meV": 0.1}, {"pair": "V–V", "distance_Å": 6.29, "neighbours": 3, "J_meV": 0.95}, {"pair": "V–V", "distance_Å": 6.53, "neighbours": 6, "J_meV": 0.13}]}, "ground_state": {"method": "r²SCAN", "program": "dft", "energy_above_hull_meV_per_atom": 124, "magnetic_order": "ferromagnetic"}, "notes_on_the_results": {"notes": ["They are fitted to E = −Σ J e·e over pairs of unit vectors, so a positive J favours parallel spins. There are 10 couplings, out to 7.3 Å, which take in those of longer bonds. Of the couplings, 2 are too small to tell from none, and taken as none. The fit misses the energies by 0.15 meV per spin, where those energies span 39 meV per spin.", "All of one atom's couplings add up to: V +56.7 meV.", "In the model this order is stable against every small turn, so no spiral, canting or other order lies lower.", "The magnons are from linear spin-wave theory without anisotropy. Their stiffness is the geometric mean of three principal values that run from 65 to 130 meV Å².", "The remaining notes are on the crystal's structure and ground state.", "Without a U, the gap in r²SCAN of a compound with moments on an open d shell can be several times too narrow."]}, "run_times": {"this_property": ["r²SCAN single point, 11 runs (spin-polarised): from 7 s (7 atoms, 243 k-points) to 17 s (14 atoms, 135 k-points) on 4 vCPUs (AMD EPYC), summing to 2.1 min.", "r²SCAN single point, 12 runs (28 atoms, spin-polarised): from 8 s (75 k-points) to 14 s (72 k-points) on 16 vCPUs (AMD EPYC), summing to 1.9 min.", "UppASD, classical Heisenberg Monte Carlo temperature scan with the model's ground state and spin waves (2 spins and 36 couplings per cell, supercells of some thousands of spins): 18 s on 16 vCPUs (AMD EPYC).", "Together these used 44 vCPU-minutes."]}}